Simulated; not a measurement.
{"molecule": "SiH2(thf)", "what": "The cross section and rate for the ionisation of dihydrido(tetrahydrofuran)silicon by electrons, with its polarisability, in the gas", "formula": "C4H10OSi", "ligands": {"thf": "tetrahydrofuran"}, "about": "Each species is calculated as one molecule in vacuum, in its lowest form found. Molecules are chosen to fill series, and some have never been made.", "series": ["The ions of MH2(thf), in the gas", "The ions of SiH2L (L neutral), in the gas"], "method": {"structure": "The lowest form found of the neutral, a singlet, from starts that the learned potential OrbMol-v2 proposed. It was relaxed in ωB97X-D3(BJ), in PySCF.", "cross_section": "The binary-encounter-Bethe (BEB) model of Kim and Rudd (Phys. Rev. A 50, 3954), a formula with no fitted constant, on the binding and kinetic energies of Hartree–Fock orbitals from PySCF 2.15.1. Those are in def2-TZVP. The level with the largest share (96%) of the orbital that ωB97X-D3(BJ)'s ion lacks is moved to ωB97M-V's vertical ionisation energy, as is any that lies above that, and the others keep Hartree–Fock's energies, which are often too deep. The rates depend strongly on those levels, so they're rougher than the peak. It's the total over all the ions that a collision gives, but leaves out excitation followed by autoionisation. Orbitals of like energies are listed together. Atoms beyond Ne have that basis uncontracted, and SBKJC core potentials, after Huo and Kim (Chem. Phys. Lett. 319, 576). Ionisation from those cores is left out.", "on_G₀W₀'s_levels": "The same sum, on ωB97X-D3(BJ)'s orbitals in that basis, with their binding energies from PySCF's G₀W₀ (density-fitted, by analytic continuation), and with no level moved. Each estimates a band of the photoelectron spectrum, without spin–orbit coupling, though beyond about 20 eV a real band often breaks up into satellites. Levels that DFT puts deeper than 40 eV only keep DFT's energies, and are marked so. A level's make-up is Löwdin's, in the free atoms' orbitals.", "dipole_and_polarisability": "ωB97M-V without its VV10 term, in PySCF, with all electrons in x2c-TZVPPall and diffuse functions. The polarisability is the electronic part alone, from the dipole in small static fields."}, "checks_against_measurements": ["On 13 measured peak cross sections of main-group molecules (etchants, CO2 and halides of Si, Ga, Ge and Sn), BEB on Hartree–Fock's levels is off by a mean of 1.54 Å² (20.6%), and it misses the limits that were set beforehand (20% in values, 50% in their differences, and 85% of those with the right sign). Its mean signed error is -9.8%, and its largest is 3.71 Å². Its differences between related molecules are 38% off, and 10 of the 11 that are clearly not zero have the right sign. On those 13, BEB on G₀W₀'s levels is off by 22.7%, and misses the limits too. On 7 more (alcohols, oxides of nitrogen and C2H2), which are too few to judge, the two are off by 12.5% and 20.6%, or 16.1% and 19.5% with a rough value for SiMe4.", "The rates, and the cross sections away from the peak, aren't checked.", "On 240 measured photoelectron bands up to 20 eV, of 50 small closed-shell molecules with no metal (matched in order), G₀W₀ is off by a mean of 0.24 eV (1.6%) and at most 1.0 eV, which passes the limit of 3% that was set beforehand. On 58 measured first bands of closed shells, many with heavy atoms, G₀W₀ is off by a mean of 0.15 eV (1.3%) and at most 0.5 eV, which passes the limit of 3% that was set beforehand. Radicals' aren't checked.", "On 16 measured polarisabilities (of hydrides, halides, three metallocenes and OsO4), ωB97M-V is off by a mean of 0.31 Å³ (3.6%), which passes the limit of 6% that was set beforehand, as do its trends. It had no case like this one, so this counts as unchecked."], "vertical_ionisation_energy_eV": {"ωB97M-V": 7.4, "PBE0-D3(BJ)": 7.23, "r²SCAN-D4": 7.17, "B2GP-PLYP-D3(BJ)": 7.25, "CCSD(T)": 7.4}, "Hartree–Fock_orbitals_[binding_eV,kinetic_eV,electrons]": [[7.3, 12.6, 2, "moved to the ionisation energy"], [11.0, 17.5, 2], [13.0, 46.7, 2], [13.8, 30.4, 2], [14.1, 37.2, 2], [14.5, 34.8, 4], [16.3, 36.5, 2], [16.9, 27.8, 4], [17.6, 39.8, 2], [19.8, 32.7, 2], [20.6, 32.7, 2], [23.1, 39.4, 4], [28.1, 40.1, 2], [29.9, 40.0, 2], [39.1, 66.6, 2], [307.1, 436.0, 8], [561.3, 794.4, 2]], "BEB_cross_section_Å²": {"8 eV": 0.273, "10 eV": 1.18, "12 eV": 2.06, "15 eV": 3.56, "20 eV": 6.64, "30 eV": 11.3, "50 eV": 15.0, "70 eV": 15.6, "100 eV": 15.0, "200 eV": 11.8, "500 eV": 6.83, "1000 eV": 4.13}, "its_peak": {"eV": 70, "Å²": 15.6}, "BEB_rate_coefficient_for_Maxwellian_electrons_m³_per_s": {"kT = 2 eV": {"value": 1.2e-15, "with_the_methods'_highest_and_lowest_ionisation_energies": [1.2e-15, 1.4e-15]}, "kT = 3 eV": {"value": 6.2e-15, "with_the_methods'_highest_and_lowest_ionisation_energies": [6.2e-15, 6.9e-15]}, "kT = 5 eV": {"value": 2.9e-14, "with_the_methods'_highest_and_lowest_ionisation_energies": [2.9e-14, 3.1e-14]}, "kT = 10 eV": {"value": 1.2e-13, "with_the_methods'_highest_and_lowest_ionisation_energies": [1.2e-13, 1.3e-13]}}, "on_G₀W₀'s_levels": {"G₀W₀_levels_[binding_eV,kinetic_eV,electrons,make-up]": [[7.5, 13.3, 2, "64% Si 3p, 24% Si 3s"], [10.5, 21.0, 2, "58% H 1s, 30% Si 3p"], [11.8, 47.8, 2, "46% O 2p, 28% H 1s"], [13.1, 30.8, 2, "53% C 2p, 45% H 1s"], [13.2, 39.9, 2, "60% C 2p"], [13.6, 35.7, 4, "57% C 2p, 24% H 1s"], [15.1, 36.2, 2, "46% C 2p, 26% H 1s"], [15.8, 28.5, 4, "50% C 2p, 30% H 1s"], [16.2, 38.9, 2, "40% C 2p, 28% O 2p"], [18.1, 30.5, 2, "56% C 2p"], [18.6, 31.6, 2, "32% O 2p, 29% C 2p"], [20.8, 40.6, 4, "30% C 2s, 28% C 2p"], [24.8, 41.5, 2, "52% C 2s, 20% H 1s"], [26.1, 41.5, 2, "54% C 2s"], [33.3, 66.3, 2, "59% O 2s"], [281.1, 435.5, 8, "99% C 1s", "DFT's"], [524.9, 793.8, 2, "100% O 1s", "DFT's"]], "BEB_cross_section_Å²": {"8 eV": 0.225, "10 eV": 1.09, "12 eV": 2.06, "15 eV": 3.9, "20 eV": 7.53, "30 eV": 12.8, "50 eV": 16.7, "70 eV": 17.3, "100 eV": 16.6, "200 eV": 12.9, "500 eV": 7.44, "1000 eV": 4.49}, "its_peak": {"eV": 68, "Å²": 17.3}, "BEB_rate_coefficient_for_Maxwellian_electrons_m³_per_s": {"kT = 2 eV": 1.2e-15, "kT = 3 eV": 6.5e-15, "kT = 5 eV": 3.2e-14, "kT = 10 eV": 1.4e-13}, "agreement": "Its first level, at 7.47 eV, is 1% above ωB97M-V's vertical ionisation energy. Its peak is 11% above that on Hartree–Fock's levels, and its rate at kT = 3 eV is 4% above theirs."}, "in_ωB97M-V": {"dipole_moment_D": 5.89, "mean_polarisability_Å³": 13.5}, "atoms_in_ωB97X-D3(BJ)_Å": "Si 0.000 0.000 0.000; H 0.275 -1.094 -1.023; H 0.214 -0.931 1.199; C 3.827 1.464 0.843; C 3.998 -0.049 1.012; C 2.926 -0.621 0.090; O 1.910 0.423 0.005; C 2.317 1.601 0.749; H 4.245 2.044 1.678; H 4.300 1.810 -0.090; H 3.797 -0.340 2.055; H 5.004 -0.406 0.747; H 3.284 -0.797 -0.935; H 2.435 -1.526 0.470; H 1.956 2.476 0.194; H 1.831 1.572 1.739", "run_times": ["ωB97X-D3(BJ) relaxations of a neutral species, with its vibrations, and its single points in four functionals and with spin–orbit coupling, and its ions at that structure, its Hartree–Fock orbitals and its dipole in small fields, in PySCF (16 atoms): 373 s on 8 vCPUs (AMD EPYC).", "ωB97X-D3(BJ) single points of a neutral and its cation, with the neutral's Hartree–Fock orbitals and G0W0 levels, in PySCF (16 atoms): 71 s on 4 vCPUs (Intel Xeon)."]}